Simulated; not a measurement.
{"fragment": "CHCCHCO", "formula": "C4H2O", "face": "CoSi₂(111)", "about": "Part of a network of reactions for the thermal atomic layer deposition of CoSi2 on itself. The slab was cut from the crystal at rev-vdW-DF2's lattice (a = 5.349 Å), and is 10.7 Å thick, with its lowest 50% of atoms held and Si outermost. In rev-vdW-DF2 it had the lowest surface energy of 18 endings of 9 low-index faces that aren't polar, each in its smallest cell, at chemical potentials midway between those of the film's equilibria with its two neighbouring solids. In rev-vdW-DF2's tests of this slab with Cl, CO and an adatom, a finer k-mesh than the energies' moved an energy of adsorption by up to 0.02 eV (1.6%), a wider cell (where the site was the same) by 0.01 eV (1.2%), and more held layers by 0.09 eV (7.5%), where the percentages are of those energies' mean size.", "method": "Plane-wave PAW DFT. rev-vdW-DF2 made the structures and vibrations, from starts that learned potentials proposed, and r²SCAN+rVV10, optB88-vdW and RPBE are single points on those structures. optB88-vdW is close kin to rev-vdW-DF2, so their agreement shows little, and RPBE has no dispersion, so it binds large fragments too weakly. A star marks what is adsorbed. Each fragment is alone in its cell on a clean face, where a film that grows is crowded and rough. Energies are electronic, with no zero-point energy unless they say so. The slab is Co36Si72, with its lowest 54 atoms held, in a cell of 1.12 nm² by 27.5 Å, with a dipole correction. Its k-mesh is 2×2 shifted for structures and 3×3 shifted for energies, which are extrapolated from a Gaussian smearing of 0.2 eV. Each energy had a search for lower electronic states. rev-vdW-DF2's also tested for a magnet, and the other methods have spin only where it found one. Free molecules and solids were relaxed in rev-vdW-DF2 too, in cells and meshes of their own, and each method has one cutoff for them and the slab. Atoms count as bonded within 1.22 times the sum of their covalent radii plus 0.1 Å, and hollows of different stacking aren't told apart. Wavenumbers are with the slab held still, so by the reduced mass the stretch of a bond to one of its atoms is too low, by up to about half where that atom is much the lighter.", "search": "The learned potential PET-MAD relaxed 112 starts, which were made by docking it at random sites. It then tried 96 changes to the lowest. Another learned potential relaxed 144 more starts. DFT relaxed 2 of the proposed structures.", "known_errors": ["Against 9 binding energies of H, O and small molecules on Ru, Rh and Ir, derived from measurements, the mean absolute error was 0.33 eV (29% of the mean size) in rev-vdW-DF2, 0.49 (43%) in r²SCAN+rVV10, 0.33 (29%) in optB88-vdW and 0.29 (25%) in RPBE. In rev-vdW-DF2, all of them were too strong. RPBE's error is mostly that of NH₃ and two alkanes, which it binds too weakly or not at all. In rev-vdW-DF2, 7 differences between them of over 0.2 eV (0.61 on average) were 25% off, and 100% had the right sign. So rev-vdW-DF2 missed our pass mark (0.2 eV and 25%, with differences under 50% off and 85% right in sign). Trends between faces are barely tested. No measured case had a halogen, a precursor or a large ligand, or was on Mo or a compound.", "A random 75 early fragments were searched again, about three times as hard and from another seed. In rev-vdW-DF2 that found a state over 0.1 eV lower (3% of a mean formation energy) in 6 of them, by at most 0.8 eV. The larger ones among them had had about 50 to 65 starts on PET-MAD, where later ones have 112."], "adsorption_energy_eV": {"reaction": "CHCCHCO(g) → CHCCHCO*", "rev-vdW-DF2": -3.16, "r²SCAN+rVV10": -3.57, "optB88-vdW": -3.02, "RPBE": -1.87, "range": "1.70 eV, 59% of their mean size (0.55 eV without RPBE)", "signs": "agree"}, "formation_energy_eV": {"reaction": "4 CH4(g) + H2O(g) → CHCCHCO* + 8 H2(g)", "rev-vdW-DF2": 5.42, "r²SCAN+rVV10": 5.92, "optB88-vdW": 5.41, "RPBE": 6.94, "range": "1.53 eV, 26% of their mean size (0.51 eV without RPBE)", "signs": "agree"}, "desorption": {"about": "Whole, by detailed balance with an ideal gas, assuming that every collision sticks with no barrier, on 15 sites a nm². It may react sooner. The adsorbate's atoms vibrate harmonically on a rigid slab, with imaginary modes and those under 50 cm⁻¹ raised to that, which understates the entropy of what is loosely bound.", "°C": [200, 300, 400], "rev-vdW-DF2_zero_point_change_on_adsorbing_eV": 0.09, "free_energy_of_adsorption_at_10_Pa_eV": {"rev-vdW-DF2": [-1.56, -1.22, -0.89], "r²SCAN+rVV10": [-1.97, -1.63, -1.31], "optB88-vdW": [-1.42, -1.09, -0.76], "RPBE": [-0.27, 0.06, 0.39]}, "log10_rate_constant_per_s": {"rev-vdW-DF2": [-12.6, -6.8, -2.8], "r²SCAN+rVV10": [-17.0, -10.4, -5.9], "optB88-vdW": [-11.1, -5.6, -1.8], "RPBE": [1.1, 4.5, 6.9], "range": [18.1, 14.9, 12.8], "range_without_RPBE": [5.9, 4.8, 4.1]}}, "in_rev-vdW-DF2": {"bonded": "C to 1 Co and 1 Si (×3); O to 1 Si", "bonds_to_the_slab_Å": {"C1–Si(s)": [1.9], "C1–Co(s)": [2.11], "C3–Si(s)": [1.87], "C3–Co(s)": [2.16], "C6–Co(s)": [2.01], "C6–Si(s)": [2.23], "O7–Si(s)": [1.73]}, "own_bonds_Å": {"C1–H2": 1.1, "C1–C3": 1.41, "C3–C4": 1.45, "C4–H5": 1.1, "C4–C6": 1.38, "C6–O7": 1.38}, "bader_charge_e": -2.46, "bader_charges_e": {"C1": -0.78, "H2": 0.04, "C3": -0.71, "C4": -0.03, "H5": 0.06, "C6": 0.23, "O7": -1.27}, "work_function_eV": {"clean": 5.15, "with_it": 5.08}, "d_band_centre_of_the_bonded_atoms_when_clean_eV": -1.26, "largest_move_of_a_slab_atom_Å": 0.26, "wavenumbers_cm-1": "180 200 258 309 389 444 473 484 544 604 661 763 829 1009 1064 1158 1175 1322 1371 2949 3033", "poses_and_their_eV_above_it_on_the_structures_mesh": [["C to 1 Co and 1 Si (×3); O to 1 Si", 0.0], ["C to 1 Co and 1 Si (×3); O to 1 Si", 0.42]], "structure_Å": "C1 0.00 0.00 1.34; H2 -0.43 0.74 2.04; C3 1.41 -0.07 1.30; C4 2.35 0.81 1.95; H5 2.08 1.40 2.83; C6 3.56 1.02 1.32; O7 4.33 2.09 1.74; Co(s) 0.59 0.48 -0.62; Si(s) -1.29 -0.77 0.18; Si(s) 2.42 -0.90 -0.05; Co(s) 4.24 0.37 -0.45; Si(s) 4.43 2.67 0.11"}, "run_times": ["a search for a fragment's poses with the learned potential PET-MAD (115 atoms): 1,228 s on 16 vCPUs (AMD EPYC).", "relaxations with a learned potential, and not DFT (115 atoms): 25 s on one shared H100.", "rev-vdW-DF2 relaxation of a slab, 3 runs (108 to 115 atoms): 32 to 138 s each on 16 vCPUs (AMD EPYC).", "rev-vdW-DF2 single point on a slab, with a search for lower electronic states, 3 runs (108 to 115 atoms): 19 to 448 s each on 16 vCPUs (AMD EPYC).", "r²SCAN+rVV10 single point on a slab, with a search for lower electronic states, 2 runs (108 to 115 atoms): 115 to 239 s each on 16 vCPUs (AMD EPYC).", "optB88-vdW single point on a slab, with a search for lower electronic states, 2 runs (108 to 115 atoms): 45 to 82 s each on 16 vCPUs (AMD EPYC).", "RPBE single point on a slab, with a search for lower electronic states, 2 runs (108 to 115 atoms): 34 to 56 s each on 16 vCPUs (AMD EPYC).", "rev-vdW-DF2 force constants of an adsorbate by finite differences in the DFT code, 2 runs (115 atoms): 449 to 638 s each on 16 vCPUs (AMD EPYC)."]}